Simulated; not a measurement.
{"material": "amorphous Al₀.₅Hf₀.₅O₁.₀₇N₀.₄₆ on Si", "family": "amorphous insulators on silicon, germanium and other cubic channels", "design": {"channel": "Si", "host": "Hf", "guest": "Al", "share": 0.5, "nitrogen": 0.3}, "what": "one periodic stack of amorphous Al₀.₅Hf₀.₅O₁.₀₇N₀.₄₆ and Si(001), with two interfaces", "formula": "Al25Hf25N27O63Si88", "method": "A stack is periodic, with two abrupt interfaces on Si(001), and has no native oxide, interlayer, hydrogen or fixed charge. The insulator has just enough extra anions to take the electrons of the faces' cut bonds. The insulator was melted and quenched between the faces by the learned potential PET-MAD, with every mass set to 25 u, under restraints that keep the channel whole, its back bonds free of anions, the anions apart and the film unpolarised. Then r²SCAN relaxed it for up to about eight steps at one k-point, with the channel's inner planes held, and lined up the two sides by the potentials at their atoms. The insulator's edges are medians over 6 cells of the glass alone, which PET-MAD quenched and r²SCAN relaxed. They are from PBE0 with 1/ε∞ of exact exchange, in one snapshot of PET-MAD's zero-point and 300 K vibrations. The channel's edges are HSE06's at r²SCAN's lattice, with the valence edge raised as spin–orbit coupling raises r²SCAN's. The code is our DFT code, but for the channel's lattice and spin–orbit shift and the glass's ε∞, which are VASP's.", "check_against_measurements": {"summary": "This method failed its check, against internal photoemission from one group on 12 channels and photoemission from seven groups on silicon. Between channels, a change in the insulator's conduction edge over the channel's valence edge was 0.68 eV off (root mean square), where 0.5 was allowed and predicting no change gives 0.70. A change of insulator was 0.69 eV off for electrons, against 0.64, and 0.87 for holes, against 0.92. Without silica, both were about twice as far off as predicting no change. Against internal photoemission, the conduction edges of insulators other than silica lay 0.5 eV too low on silicon, on average, and 0.5 eV too high on germanium. Barriers for holes were 0.7 eV too high on average, and Al₂O₃'s and HfO₂'s on silicon 0.9 to 2.3 eV too high. Nine of the alloy channels weren't compared, SiGe among them. The channel's gap, which the barrier for electrons subtracts, is unchecked, as are the density, the permittivity and the bonds.", "properties": {}}, "caveats": ["The potential feels no long-range field, and it sets where the ions near the interface end up, and so the interface's dipole. Melting eight pairs again in r²SCAN moved their mean barriers by up to 0.7 eV, and the standard errors leave that out.", "A stack has a gap if r²SCAN gives it over 0.3 eV at its one k-point. The others are averaged in, and the mean is unsound if they are the majority.", "By our own rule, a cell is partly crystallised if its cations' strongest Bragg peak is over half a perfect crystal's. Glassy ones have 0.15 to 0.4 of it, and some lie between.", "The hybrid's gaps of these glasses can miss those of real films by about 2 eV either way. Silica's is 9.9 eV against a measured 8.9 (Afanas'ev and Stesmans, 2000)."], "against_photoemission": "This very pair wasn't compared. In the check's Al₂Hf₂O₇ on Si, the insulator's conduction edge over the channel's valence edge is 0.76 eV below one group's measured value, and the barrier for holes is 1.77 eV above one group's measured value. Nitrogen moves the valence edge, and this design may miss by another amount.", "this_stack": {"electron_barrier_ev": 0.877, "hole_barrier_ev": 2.78, "r2scan_gap_at_one_k_point_ev": 1.139}, "mean_of_all_stacks": {"electron_barrier_ev": 1.08, "hole_barrier_ev": 2.577, "percent_with_a_gap": 100.0}, "partly_crystallised": false, "strongest_bragg_peak_of_the_cations": 0.2, "mean_atom_of_the_channel_faces": {"bonds_to_insulator_anions": 2.0, "bonds_to_insulator_cations": 0.125, "bonds_along_the_face": 0.0, "share_with_under_four_bonds": 0.0}, "largest_force_left_ev_angstrom": 0.06, "quench_ps": 13.8, "structure_from_learned_potential": {"lattice_angstrom": [[10.88, 0.0, 0.0], [0.0, 10.88, 0.0], [0.0, 0.0, 30.75]], "sites_fractional": [["Si", 0.9633, 0.9471, 0.4445], ["Si", 0.236, 0.2858, 0.4466], ["Si", 0.0186, 0.5383, 0.4385], ["Si", 0.2262, 0.7408, 0.4423], ["Si", 0.5045, 0.0382, 0.4428], ["Si", 0.7257, 0.2293, 0.4464], ["Si", 0.5747, 0.5418, 0.4507], ["Si", 0.7584, 0.7439, 0.4409], ["Si", 0.1166, 0.3861, 0.3963], ["Si", 0.3697, 0.152, 0.3995], ["Si", 0.1212, 0.8768, 0.3963], ["Si", 0.393, 0.6314, 0.4074], ["Si", 0.6328, 0.3805, 0.401], ["Si", 0.8711, 0.1167, 0.4031], ["Si", 0.6167, 0.8767, 0.403], ["Si", 0.8788, 0.6357, 0.3923], ["Si", 0.9956, 0.2466, 0.3559], ["Si", 0.2528, 0.0095, 0.3558], ["Si", 0.0053, 0.7552, 0.3501], ["Si", 0.2594, 0.5058, 0.357], ["Si", 0.5031, 0.2604, 0.3545], ["Si", 0.7465, 0.9964, 0.3563], ["Si", 0.4992, 0.7528, 0.356], ["Si", 0.7536, 0.5003, 0.3535], ["Si", 0.125, 0.125, 0.3096], ["Si", 0.375, 0.375, 0.3096], ["Si", 0.125, 0.625, 0.3096], ["Si", 0.375, 0.875, 0.3096], ["Si", 0.625, 0.125, 0.3096], ["Si", 0.875, 0.375, 0.3096], ["Si", 0.625, 0.625, 0.3096], ["Si", 0.875, 0.875, 0.3096], ["Si", 0.0, 0.0, 0.2654], ["Si", 0.25, 0.25, 0.2654], ["Si", 0.0, 0.5, 0.2654], ["Si", 0.25, 0.75, 0.2654], ["Si", 0.5, 0.0, 0.2654], ["Si", 0.75, 0.25, 0.2654], ["Si", 0.5, 0.5, 0.2654], ["Si", 0.75, 0.75, 0.2654], ["Si", 0.125, 0.375, 0.2211], ["Si", 0.375, 0.125, 0.2211], ["Si", 0.125, 0.875, 0.2211], ["Si", 0.375, 0.625, 0.2211], ["Si", 0.625, 0.375, 0.2211], ["Si", 0.875, 0.125, 0.2211], ["Si", 0.625, 0.875, 0.2211], ["Si", 0.875, 0.625, 0.2211], ["Si", 0.0, 0.25, 0.1769], ["Si", 0.25, 0.0, 0.1769], ["Si", 0.0, 0.75, 0.1769], ["Si", 0.25, 0.5, 0.1769], ["Si", 0.5, 0.25, 0.1769], ["Si", 0.75, 0.0, 0.1769], ["Si", 0.5, 0.75, 0.1769], ["Si", 0.75, 0.5, 0.1769], ["Si", 0.125, 0.125, 0.1327], ["Si", 0.375, 0.375, 0.1327], ["Si", 0.125, 0.625, 0.1327], ["Si", 0.375, 0.875, 0.1327], ["Si", 0.625, 0.125, 0.1327], ["Si", 0.875, 0.375, 0.1327], ["Si", 0.625, 0.625, 0.1327], ["Si", 0.875, 0.875, 0.1327], ["Si", 0.0022, 0.9943, 0.0865], ["Si", 0.2518, 0.2483, 0.0876], ["Si", 0.0022, 0.4965, 0.0873], ["Si", 0.2495, 0.7503, 0.0875], ["Si", 0.4931, 0.0078, 0.09], ["Si", 0.7492, 0.2488, 0.0885], ["Si", 0.506, 0.4961, 0.0871], ["Si", 0.7546, 0.7457, 0.0869], ["Si", 0.1299, 0.3695, 0.0421], ["Si", 0.3723, 0.1273, 0.0411], ["Si", 0.1268, 0.8714, 0.0398], ["Si", 0.378, 0.6212, 0.0446], ["Si", 0.6335, 0.3736, 0.0411], ["Si", 0.8656, 0.115, 0.0447], ["Si", 0.6199, 0.8804, 0.0502], ["Si", 0.8787, 0.6155, 0.0408], ["Si", 0.9832, 0.2484, 0.0039], ["Si", 0.2718, 0.9809, 0.9945], ["Si", 0.0255, 0.717, 0.9968], ["Si", 0.2404, 0.517, 0.999], ["Si", 0.5169, 0.2387, 0.9977], ["Si", 0.7091, 0.0182, 0.0012], ["Si", 0.4829, 0.7746, 0.0063], ["Si", 0.7789, 0.4697, 0.9919], ["N", 0.2308, 0.6651, 0.8764], ["O", 0.4384, 0.1565, 0.6162], ["Al", 0.0525, 0.6536, 0.652], ["Al", 0.093, 0.0724, 0.9125], ["O", 0.1975, 0.061, 0.7827], ["Al", 0.6943, 0.3034, 0.6598], ["Hf", 0.1152, 0.4858, 0.745], ["O", 0.4895, 0.5765, 0.8994], ["O", 0.1865, 0.9824, 0.868], ["O", 0.6797, 0.6208, 0.6118], ["O", 0.4062, 0.0028, 0.4809], ["Hf", 0.8293, 0.0533, 0.8522], ["O", 0.7393, 0.0243, 0.7269], ["Al", 0.8932, 0.0103, 0.7067], ["N", 0.148, 0.1924, 0.4813], ["Hf", 0.8996, 0.8847, 0.5321], ["Al", 0.3328, 0.9913, 0.8958], ["Hf", 0.2293, 0.0174, 0.5009], ["O", 0.0146, 0.1817, 0.9569], ["O", 0.6042, 0.3721, 0.6164], ["O", 0.9496, 0.8723, 0.7309], ["O", 0.9077, 0.9849, 0.6489], ["N", 0.7608, 0.8963, 0.8203], ["N", 0.3001, 0.5058, 0.757], ["O", 0.556, 0.3306, 0.8686], ["O", 0.5381, 0.4838, 0.4987], ["Hf", 0.9325, 0.3145, 0.9118], ["O", 0.419, 0.9001, 0.6086], ["Hf", 0.5895, 0.7849, 0.6061], ["O", 0.3949, 0.4165, 0.6504], ["Hf", 0.7229, 0.3423, 0.8343], ["Al", 0.6008, 0.8707, 0.9236], ["Hf", 0.2121, 0.3028, 0.5375], ["N", 0.1997, 0.7024, 0.6254], ["O", 0.6162, 0.1299, 0.4605], ["O", 0.2942, 0.1422, 0.5492], ["N", 0.5428, 0.5093, 0.7271], ["O", 0.9779, 0.054, 0.8087], ["Al", 0.8299, 0.5558, 0.6285], ["Hf", 0.1402, 0.1957, 0.6744], ["N", 0.2867, 0.3905, 0.4848], ["O", 0.3834, 0.8764, 0.9889], ["O", 0.8558, 0.4662, 0.5759], ["O", 0.0881, 0.525, 0.8146], ["O", 0.5616, 0.7397, 0.9617], ["O", 0.2984, 0.4796, 0.9485], ["N", 0.669, 0.8465, 0.6587], ["Al", 0.823, 0.8505, 0.6328], ["O", 0.7699, 0.1833, 0.6386], ["O", 0.9026, 0.075, 0.5596], ["N", 0.5153, 0.9837, 0.775], ["O", 0.1296, 0.6306, 0.454], ["O", 0.232, 0.8854, 0.7132], ["Hf", 0.4378, 0.6271, 0.7611], ["N", 0.4495, 0.6638, 0.6347], ["N", 0.4595, 0.2536, 0.783], ["O", 0.2378, 0.8148, 0.4891], ["O", 0.1681, 0.4222, 0.591], ["Al", 0.4219, 0.4245, 0.9121], ["Hf", 0.6207, 0.1653, 0.7572], ["O", 0.6482, 0.001, 0.8862], ["N", 0.7994, 0.2894, 0.4913], ["O", 0.4765, 0.7187, 0.8193], ["O", 0.9024, 0.3903, 0.8479], ["O", 0.2238, 0.9352, 0.561], ["O", 0.9559, 0.7667, 0.9537], ["N", 0.7521, 0.4656, 0.6758], ["Hf", 0.6136, 0.8739, 0.72], ["O", 0.7152, 0.7611, 0.9025], ["N", 0.007, 0.7556, 0.5525], ["O", 0.9322, 0.6815, 0.8387], ["O", 0.2127, 0.0709, 0.6358], ["Hf", 0.344, 0.8075, 0.6597], ["Hf", 0.9593, 0.1763, 0.5052], ["Hf", 0.7354, 0.505, 0.7419], ["Hf", 0.3031, 0.5452, 0.6091], ["O", 0.7283, 0.3292, 0.7646], ["O", 0.891, 0.3591, 0.9817], ["Al", 0.1169, 0.9583, 0.8185], ["Hf", 0.6023, 0.1744, 0.9104], ["Hf", 0.5706, 0.8918, 0.83], ["N", 0.5666, 0.2439, 0.6969], ["O", 0.4824, 0.3034, 0.9483], ["N", 0.097, 0.8054, 0.7955], ["N", 0.7771, 0.2202, 0.8929], ["Al", 0.8969, 0.1249, 0.6145], ["O", 0.1481, 0.3693, 0.6976], ["O", 0.9191, 0.5452, 0.7589], ["O", 0.3876, 0.3889, 0.5648], ["N", 0.8521, 0.8478, 0.4673], ["N", 0.2356, 0.0304, 0.9445], ["N", 0.7054, 0.6178, 0.471], ["O", 0.3165, 0.6088, 0.5466], ["Al", 0.1035, 0.8064, 0.7359], ["O", 0.0966, 0.3091, 0.7842], ["O", 0.7558, 0.8559, 0.5784], ["Al", 0.3956, 0.7034, 0.8736], ["Hf", 0.5657, 0.5234, 0.6567], ["O", 0.4463, 0.7633, 0.7184], ["Al", 0.1727, 0.5738, 0.9214], ["O", 0.7104, 0.1582, 0.8156], ["Al", 0.8507, 0.8473, 0.9251], ["O", 0.4293, 0.1215, 0.8751], ["O", 0.0094, 0.2416, 0.6279], ["Al", 0.4279, 0.2553, 0.8409], ["N", 0.7316, 0.5028, 0.9423], ["Al", 0.6364, 0.6248, 0.9251], ["Al", 0.0633, 0.1557, 0.7741], ["O", 0.7146, 0.7293, 0.7486], ["Al", 0.005, 0.3906, 0.5979], ["O", 0.0992, 0.6591, 0.7091], ["Al", 0.1084, 0.6804, 0.8356], ["O", 0.3215, 0.3589, 0.8672], ["O", 0.0732, 0.4548, 0.9029], ["N", 0.4526, 0.8632, 0.8891], ["N", 0.1353, 0.6183, 0.9777], ["O", 0.0227, 0.301, 0.5465], ["Hf", 0.3426, 0.0201, 0.7436], ["O", 0.9548, 0.5031, 0.485], ["O", 0.9009, 0.7134, 0.6441], ["Hf", 0.865, 0.7849, 0.7863], ["N", 0.3174, 0.1783, 0.7076], ["Hf", 0.4015, 0.3501, 0.7293], ["Hf", 0.1379, 0.3591, 0.8494], ["Hf", 0.8006, 0.4699, 0.5122], ["Al", 0.4593, 0.3135, 0.6074], ["Al", 0.3204, 0.0396, 0.5948], ["N", 0.6118, 0.1234, 0.9761], ["O", 0.7367, 0.5218, 0.8133], ["O", 0.7382, 0.9246, 0.9594], ["Al", 0.389, 0.4838, 0.5163], ["N", 0.0603, 0.2117, 0.877], ["O", 0.9367, 0.9714, 0.8999], ["O", 0.0129, 0.1241, 0.7191], ["N", 0.0277, 0.9914, 0.4937], ["Hf", 0.183, 0.7587, 0.553], ["Al", 0.4556, 0.1351, 0.6724], ["O", 0.9912, 0.5083, 0.639], ["O", 0.4582, 0.9788, 0.6889], ["Al", 0.9094, 0.5308, 0.8182]]}, "structure_after_r2scan": {"lattice_angstrom": [[10.88, 0.0, 0.0], [0.0, 10.88, 0.0], [0.0, 0.0, 30.75]], "sites_fractional": [["Si", 0.9647, 0.9433, 0.4444], ["Si", 0.2386, 0.28, 0.4462], ["Si", 0.0162, 0.5348, 0.4381], ["Si", 0.226, 0.7344, 0.4415], ["Si", 0.5041, 0.036, 0.4416], ["Si", 0.7263, 0.2245, 0.4457], ["Si", 0.5745, 0.5364, 0.4503], ["Si", 0.758, 0.7424, 0.44], ["Si", 0.1161, 0.3818, 0.3971], ["Si", 0.3699, 0.1497, 0.3988], ["Si", 0.1225, 0.8732, 0.3961], ["Si", 0.3933, 0.6277, 0.4075], ["Si", 0.6338, 0.3781, 0.4007], ["Si", 0.8715, 0.1126, 0.4027], ["Si", 0.6156, 0.875, 0.403], ["Si", 0.8785, 0.6338, 0.3919], ["Si", 0.995, 0.245, 0.3557], ["Si", 0.2524, 0.0079, 0.3554], ["Si", 0.0043, 0.7534, 0.3498], ["Si", 0.2575, 0.5039, 0.357], ["Si", 0.5032, 0.2595, 0.3539], ["Si", 0.7451, 0.9941, 0.3559], ["Si", 0.4989, 0.7515, 0.3557], ["Si", 0.7533, 0.499, 0.353], ["Si", 0.125, 0.125, 0.3096], ["Si", 0.375, 0.375, 0.3096], ["Si", 0.125, 0.625, 0.3096], ["Si", 0.375, 0.875, 0.3096], ["Si", 0.625, 0.125, 0.3096], ["Si", 0.875, 0.375, 0.3096], ["Si", 0.625, 0.625, 0.3096], ["Si", 0.875, 0.875, 0.3096], ["Si", 0.0, 0.0, 0.2654], ["Si", 0.25, 0.25, 0.2654], ["Si", 0.0, 0.5, 0.2654], ["Si", 0.25, 0.75, 0.2654], ["Si", 0.5, 0.0, 0.2654], ["Si", 0.75, 0.25, 0.2654], ["Si", 0.5, 0.5, 0.2654], ["Si", 0.75, 0.75, 0.2654], ["Si", 0.125, 0.375, 0.2211], ["Si", 0.375, 0.125, 0.2211], ["Si", 0.125, 0.875, 0.2211], ["Si", 0.375, 0.625, 0.2211], ["Si", 0.625, 0.375, 0.2211], ["Si", 0.875, 0.125, 0.2211], ["Si", 0.625, 0.875, 0.2211], ["Si", 0.875, 0.625, 0.2211], ["Si", 0.0, 0.25, 0.1769], ["Si", 0.25, 0.0, 0.1769], ["Si", 0.0, 0.75, 0.1769], ["Si", 0.25, 0.5, 0.1769], ["Si", 0.5, 0.25, 0.1769], ["Si", 0.75, 0.0, 0.1769], ["Si", 0.5, 0.75, 0.1769], ["Si", 0.75, 0.5, 0.1769], ["Si", 0.125, 0.125, 0.1327], ["Si", 0.375, 0.375, 0.1327], ["Si", 0.125, 0.625, 0.1327], ["Si", 0.375, 0.875, 0.1327], ["Si", 0.625, 0.125, 0.1327], ["Si", 0.875, 0.375, 0.1327], ["Si", 0.625, 0.625, 0.1327], ["Si", 0.875, 0.875, 0.1327], ["Si", 0.002, 0.9941, 0.0866], ["Si", 0.2515, 0.2483, 0.0877], ["Si", 0.0014, 0.497, 0.0872], ["Si", 0.2485, 0.7507, 0.0874], ["Si", 0.4933, 0.0078, 0.0899], ["Si", 0.7482, 0.2488, 0.0885], ["Si", 0.5056, 0.4964, 0.0873], ["Si", 0.7547, 0.7454, 0.0871], ["Si", 0.129, 0.3689, 0.0421], ["Si", 0.3709, 0.1268, 0.0409], ["Si", 0.1253, 0.8711, 0.0392], ["Si", 0.3769, 0.6206, 0.0445], ["Si", 0.6322, 0.3742, 0.0409], ["Si", 0.8642, 0.1137, 0.0447], ["Si", 0.6195, 0.879, 0.0502], ["Si", 0.8769, 0.6157, 0.0403], ["Si", 0.9813, 0.2488, 0.0044], ["Si", 0.271, 0.9804, 0.9949], ["Si", 0.0237, 0.7166, 0.9967], ["Si", 0.238, 0.5167, 0.9992], ["Si", 0.5159, 0.2378, 0.9982], ["Si", 0.7073, 0.0178, 0.0012], ["Si", 0.4807, 0.7747, 0.0065], ["Si", 0.7767, 0.47, 0.9921], ["N", 0.2292, 0.6608, 0.876], ["O", 0.4369, 0.1471, 0.6168], ["Al", 0.0539, 0.6416, 0.6522], ["Al", 0.0895, 0.0715, 0.9136], ["O", 0.1956, 0.0535, 0.7813], ["Al", 0.6959, 0.2932, 0.6608], ["Hf", 0.1159, 0.4765, 0.7451], ["O", 0.4871, 0.5732, 0.8997], ["O", 0.1852, 0.9812, 0.8674], ["O", 0.6811, 0.6107, 0.6114], ["O", 0.406, 0.9983, 0.4796], ["Hf", 0.8308, 0.0556, 0.8533], ["O", 0.7384, 0.0168, 0.7264], ["Al", 0.8918, 0.0046, 0.7058], ["N", 0.152, 0.1863, 0.4811], ["Hf", 0.9019, 0.8785, 0.5321], ["Al", 0.3295, 0.9896, 0.8963], ["Hf", 0.2307, 0.0096, 0.5009], ["O", 0.0112, 0.183, 0.957], ["O", 0.6069, 0.3588, 0.6167], ["O", 0.9488, 0.8668, 0.7302], ["O", 0.9097, 0.9736, 0.6484], ["N", 0.7618, 0.8967, 0.8211], ["N", 0.3003, 0.5029, 0.7569], ["O", 0.5528, 0.3275, 0.8677], ["O", 0.546, 0.4728, 0.4989], ["Hf", 0.9271, 0.3154, 0.9131], ["O", 0.4231, 0.8908, 0.6087], ["Hf", 0.5917, 0.7764, 0.6059], ["O", 0.3973, 0.4071, 0.6501], ["Hf", 0.7207, 0.3397, 0.8346], ["Al", 0.5983, 0.8693, 0.9244], ["Hf", 0.2158, 0.2947, 0.5371], ["N", 0.2015, 0.691, 0.6252], ["O", 0.6153, 0.1272, 0.4602], ["O", 0.2931, 0.1325, 0.5498], ["N", 0.5422, 0.5029, 0.7261], ["O", 0.9767, 0.0467, 0.8081], ["Al", 0.8317, 0.5445, 0.6281], ["Hf", 0.1444, 0.1832, 0.6743], ["N", 0.2919, 0.3827, 0.4844], ["O", 0.384, 0.8773, 0.9877], ["O", 0.8587, 0.457, 0.5756], ["O", 0.0886, 0.52, 0.8139], ["O", 0.5592, 0.7371, 0.9619], ["O", 0.2952, 0.4775, 0.9487], ["N", 0.6712, 0.8332, 0.6592], ["Al", 0.8256, 0.8383, 0.6328], ["O", 0.7807, 0.1755, 0.6424], ["O", 0.9037, 0.0695, 0.5599], ["N", 0.5144, 0.9779, 0.7758], ["O", 0.1277, 0.6259, 0.454], ["O", 0.2307, 0.874, 0.7124], ["Hf", 0.4409, 0.6196, 0.7622], ["N", 0.4515, 0.6553, 0.6348], ["N", 0.455, 0.2511, 0.7825], ["O", 0.2398, 0.8075, 0.4885], ["O", 0.1709, 0.414, 0.5905], ["Al", 0.4178, 0.4218, 0.9127], ["Hf", 0.614, 0.1613, 0.7584], ["O", 0.6462, 0.0003, 0.8862], ["N", 0.801, 0.2831, 0.4908], ["O", 0.4766, 0.7161, 0.8202], ["O", 0.9017, 0.3874, 0.8478], ["O", 0.2285, 0.924, 0.5609], ["O", 0.9537, 0.7635, 0.9532], ["N", 0.7529, 0.4568, 0.6757], ["Hf", 0.6158, 0.868, 0.7201], ["O", 0.7116, 0.7601, 0.9024], ["N", 0.0094, 0.7488, 0.552], ["O", 0.9319, 0.6763, 0.8376], ["O", 0.2134, 0.0539, 0.6369], ["Hf", 0.3452, 0.7982, 0.6594], ["Hf", 0.9607, 0.1711, 0.505], ["Hf", 0.735, 0.4974, 0.7416], ["Hf", 0.3058, 0.5365, 0.6082], ["O", 0.7231, 0.3255, 0.7648], ["O", 0.8895, 0.3593, 0.9821], ["Al", 0.116, 0.953, 0.8184], ["Hf", 0.5982, 0.1723, 0.9103], ["Hf", 0.5715, 0.8882, 0.8312], ["N", 0.5666, 0.2346, 0.6971], ["O", 0.4804, 0.3022, 0.9486], ["N", 0.0977, 0.8001, 0.7949], ["N", 0.7726, 0.2208, 0.8922], ["Al", 0.9013, 0.1151, 0.6149], ["O", 0.1706, 0.3561, 0.6998], ["O", 0.9201, 0.5277, 0.7581], ["O", 0.3913, 0.3787, 0.5645], ["N", 0.8533, 0.8447, 0.4668], ["N", 0.2323, 0.0288, 0.9447], ["N", 0.7026, 0.6159, 0.4694], ["O", 0.3218, 0.5996, 0.5459], ["Al", 0.1014, 0.7981, 0.7353], ["O", 0.0963, 0.3016, 0.7842], ["O", 0.7587, 0.8456, 0.5786], ["Al", 0.3938, 0.701, 0.8742], ["Hf", 0.5677, 0.5137, 0.6565], ["O", 0.4457, 0.7552, 0.7197], ["Al", 0.1697, 0.5719, 0.9216], ["O", 0.7143, 0.1562, 0.8146], ["Al", 0.8476, 0.8452, 0.9255], ["O", 0.4263, 0.1189, 0.8748], ["O", 0.0168, 0.2312, 0.6273], ["Al", 0.4238, 0.2528, 0.8406], ["N", 0.7314, 0.5, 0.9416], ["Al", 0.6347, 0.6224, 0.9253], ["Al", 0.0618, 0.1484, 0.7736], ["O", 0.7157, 0.7257, 0.7505], ["Al", 0.0083, 0.3815, 0.5973], ["O", 0.0967, 0.6494, 0.7095], ["Al", 0.1075, 0.675, 0.8351], ["O", 0.3168, 0.3553, 0.8676], ["O", 0.0695, 0.453, 0.9027], ["N", 0.4505, 0.8616, 0.8895], ["N", 0.1336, 0.6175, 0.9778], ["O", 0.0258, 0.2951, 0.5456], ["Hf", 0.3413, 0.0068, 0.7434], ["O", 0.948, 0.4987, 0.4838], ["O", 0.903, 0.7008, 0.6433], ["Hf", 0.8651, 0.786, 0.7871], ["N", 0.3206, 0.1633, 0.7072], ["Hf", 0.3917, 0.3437, 0.7274], ["Hf", 0.1322, 0.3541, 0.85], ["Hf", 0.7955, 0.4625, 0.5117], ["Al", 0.4613, 0.3034, 0.6075], ["Al", 0.3208, 0.029, 0.595], ["N", 0.6105, 0.1232, 0.9762], ["O", 0.7364, 0.518, 0.8129], ["O", 0.736, 0.9236, 0.9593], ["Al", 0.3952, 0.4736, 0.5163], ["N", 0.0516, 0.2073, 0.8769], ["O", 0.9342, 0.9699, 0.901], ["O", 0.0124, 0.118, 0.7183], ["N", 0.0286, 0.9869, 0.4935], ["Hf", 0.1854, 0.7494, 0.5521], ["Al", 0.4586, 0.1233, 0.6727], ["O", 0.9935, 0.4947, 0.64], ["O", 0.4608, 0.9671, 0.6891], ["Al", 0.9084, 0.5255, 0.8172]]}, "definitions": "The barrier for holes is the channel's valence edge less the insulator's, and that for electrons is the insulator's conduction edge less the channel's. By our own rule, the glass's valence edge passes over one filled level for every 20 anions, which in oxides usually puts it 0.2 to 0.7 eV under the highest, and with nitrogen can put it further. Its conduction edge passes over up to as many empty levels that are spread over fewer than ten atoms.", "run_times": ["r²SCAN and HSE06 on the channel's crystal in our DFT code (8 atoms): 26 s on 16 vCPUs (Intel Xeon).", "melt, quench and vibrations of the glass with PET-MAD, 6 runs (111 atoms): 2,237 to 5,123 s each on 4 vCPUs (AMD EPYC).", "r²SCAN relaxation of the glass in our DFT code, 6 runs (111 atoms): 168 to 415 s each on 16 vCPUs (AMD EPYC, Intel Xeon).", "levels of the glass in our DFT code, once with HSE06 and twice with dielectric-dependent PBE0, 6 runs (111 atoms): 306 to 1,129 s each on 16 vCPUs (AMD EPYC, Intel Xeon).", "melt and quench of the insulator on the channel with PET-MAD, 10 runs (228 atoms): 511 to 2,838 s each on 16 vCPUs (AMD EPYC, Intel Xeon).", "r²SCAN relaxation of the stack in our DFT code, 10 runs (228 atoms): 135 to 395 s each on 16 vCPUs (AMD EPYC, Intel Xeon)."]}